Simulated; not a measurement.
{"series": "Steps on Mo(211)", "what_changes": "the step's direction", "about": "These values are gathered from the members' own records, and the series may have further members that aren't given here. A pair of members is compared in the methods that have both. The methods disagree on it if two put it in opposite orders, each by more than any stated margin, and it's otherwise too close to tell if one is within that margin. Signs are counted likewise. A percentage is null where the mean size is within the margin. Agreement between methods doesn't show that they're right.", "quantities": [{"quantity": "the step's energy with the widest terraces calculated, in meV/Å", "methods_and_checks": ["Single points in VASP on PBEsol's structures, each stretched to the method's own bulk lattice, at 0 K and with no reconstruction. The slabs are about 18 Å thick, with 0.3 eV of smearing. The method missed our check against eight measured ratios of step energies, with a median error of 14% in r²SCAN+rVV10."], "members": [{"member": "the step along [-111]", "note": "Of the (322) face: The thinner slab moves PBEsol's dipole of 0.123 debye by 0.046, so the dipoles are only rough. Of the (855) face: The thinner slab moves PBEsol's dipole of 0.107 debye by 0.043, so the dipoles are only rough. Of the (533) face: A numerical check moves PBEsol's 344 meV by 45 meV, so the values may be off by about as much. The thinner slab moves PBEsol's dipole of 0.109 debye by 0.040, so the dipoles are only rough.", "r²SCAN+rVV10": 78.8, "PBEsol": 69.7, "RPBE": 65.5, "LDA": 71.2}, {"member": "the step along [0-11] (that of faces tilted towards (100))", "note": "Of the (322) face: The thinner slab moves PBEsol's dipole of 0.123 debye by 0.046, so the dipoles are only rough. Of the (855) face: The thinner slab moves PBEsol's dipole of 0.107 debye by 0.043, so the dipoles are only rough. Of the (533) face: A numerical check moves PBEsol's 344 meV by 45 meV, so the values may be off by about as much. The thinner slab moves PBEsol's dipole of 0.109 debye by 0.040, so the dipoles are only rough.", "r²SCAN+rVV10": 114.0, "PBEsol": 106.2, "RPBE": 93.8, "LDA": 109.2}, {"member": "the step along [01-1] (that of faces tilted towards (111))", "note": "Of the (322) face: The thinner slab moves PBEsol's dipole of 0.123 debye by 0.046, so the dipoles are only rough. Of the (855) face: The thinner slab moves PBEsol's dipole of 0.107 debye by 0.043, so the dipoles are only rough. Of the (533) face: A numerical check moves PBEsol's 344 meV by 45 meV, so the values may be off by about as much. The thinner slab moves PBEsol's dipole of 0.109 debye by 0.040, so the dipoles are only rough.", "r²SCAN+rVV10": 81.1, "PBEsol": 77.8, "RPBE": 68.6, "LDA": 79.9}], "agreement": {"margin": 3.0, "all methods": {"on_each_member's_sign": {"agree": 3, "disagree": 0}, "on_each_pair's_order": {"agree": 2, "disagree": 0, "too_close_to_tell": 1}}, "PBEsol against r²SCAN+rVV10": {"on_each_member's_sign": {"agree": 3, "disagree": 0}, "on_each_pair's_order": {"agree": 2, "disagree": 0, "too_close_to_tell": 1}, "mean_difference": -6.73, "mean_absolute_difference_as_percent_of_the_mean_size": 7.4, "mean_absolute_difference_in_changes_between_members_as_percent_of_their_mean_size": 16.5}, "RPBE against r²SCAN+rVV10": {"on_each_member's_sign": {"agree": 3, "disagree": 0}, "on_each_pair's_order": {"agree": 2, "disagree": 0, "too_close_to_tell": 1}, "mean_difference": -15.3, "mean_absolute_difference_as_percent_of_the_mean_size": 16.8, "mean_absolute_difference_in_changes_between_members_as_percent_of_their_mean_size": 21.9}, "LDA against r²SCAN+rVV10": {"on_each_member's_sign": {"agree": 3, "disagree": 0}, "on_each_pair's_order": {"agree": 2, "disagree": 0, "too_close_to_tell": 1}, "mean_difference": -4.53, "mean_absolute_difference_as_percent_of_the_mean_size": 5.0, "mean_absolute_difference_in_changes_between_members_as_percent_of_their_mean_size": 18.2}}}]}